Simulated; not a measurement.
{"subject": "Diffusion of Bi along the Σ5 (210)[001] symmetric tilt boundary of Mo (bcc)", "series": ["Solutes and the host's own atoms diffusing along the Σ5 (210)[001] symmetric tilt boundary of Mo (bcc), in which the moving element changes", "Diffusion of Bi along grain boundaries of Mo (bcc), in which the boundary changes", "Diffusion of Bi along the Σ5 (210)[001] symmetric tilt boundary of metals, in which the host changes"], "method": "Plane-wave PAW r²SCAN, at a cutoff of 450 eV, with no spin–orbit coupling, zero-point energy, tunnelling or entropy. The periodic cell has 146 sites and one defect, 7.0 Å from its images. Its size is fixed, as are the atoms at its second boundary, 13.1 Å away. The perfect crystal's cell has 128 sites, and meshes that are about as dense. A learned potential proposed the defect's forms and the hops between them, some of several atoms at once, within about 4.5 Å of the boundary. An optimiser of ours then relaxed on r²SCAN's forces the forms that might be lowest, and the forms and saddles of the lowest routes, aiming at 0.03 eV/Å, on 4 k-points and with a Gaussian smearing of 0.25 eV. Those runs had no spin. It passed by those of the host's hops that the potential, corrected by the case's DFT results, put about 0.3 eV or more under their route's top. For some lesser hop it found only a path that stays under the route's top, and no saddle. Hops in which atoms pass from site to site in a ring round the cell were left out. Each relaxed hop was traced from end to end, in steps that move no atom by more than about 1 Å, so a short one may have no points but its ends and its top. No frequencies were calculated. Each energy is a single point on 24 k-points, with a search for lower electronic states, extrapolated from a smearing of 0.15 eV. There the program solves a few k-points and interpolates to the rest, and the search's trials take a coarser mesh. The other methods are such single points on r²SCAN's deciding structures, on 24 k-points, scaled to their own volume of Mo: PBEsol (300 eV, lengths × 0.9932) and RPBE (300 eV, lengths × 1.008). Lengths, charges and moments are r²SCAN's. A route is a chain of hops that carries Bi on without end, at least partly along the named direction, and its migration barrier is its highest point over that defect's lowest form. A guest and its vacancy or extra atom travel together, within about half the cell's width, so routes on which they part are left out. Each activation energy counts from the lowest state in its own cell, so where the boundary binds the mover it can have a higher one than the crystal and still carry more. An activation energy adds the cost of forming that defect from the lowest state of Bi in the same cell, with the host's atoms taken from or given to the perfect crystal.", "known_errors": "In random cases without a gap, a second search, twice as hard and on another potential, changed the easiest direction's value by 0.03 eV on average (2% of the mean value), and by over 0.1 eV in 4 of 32, and the other direction's by 0.02 eV on average (1% of the mean value), and by over 0.1 eV in 3 of 32. In tests, mostly of metals' grain boundaries, a new search in a cell of about twice the area changed the easiest direction's value by 0.15 eV on average (8% of the mean value), and by over 0.1 eV in 7 of 12, and the other direction's by 0.13 eV on average (6% of the mean value), and by over 0.1 eV in 3 of 11. One ordered boundary or interface at 0 K isn't a real one, which is more disordered and has many routes.", "lab_check": "This sort missed its lab check, of activation energies in metals. Differences between guests in one metal were off by 0.41 eV, or 148% of their measured size. Differences between metals' self-diffusion were off by 0.50 eV, or 54% of their measured size. Most guests' measurements are of the triple product, which includes segregation, and were compared with the route's top over the guest in the perfect crystal. The median of three of our higher-energy boundaries stood for a polycrystal. Each was taken in its easiest direction, though a real polycrystal needs the harder ones too.", "clean_boundary": {"method": "r²SCAN", "crystal": "bcc", "sigma": 5, "disorientation_deg": 36.87, "energy_J_m2": 2.16, "excess_volume_A": 0.24, "work_of_separation_J_m2": 4.6, "roomiest_hole_radius_A": 2.07, "roomiest_hole_radius_in_the_bulk_A": 1.76, "repeat_in_coincidence_cells": 4, "found_by": "A search of 8,089 trials on interatomic potentials, ranked by the learned PET-MAD, varied the grains' slide, the boundary's number of atoms and its repeat, at the crystal's composition. r²SCAN relaxed the lowest candidates, and this is the lowest of those that ended soundly, or the simplest that ties with it. Another form lies within 3% of its energy."}, "doubts": ["Some of these results are doubtful; see the notes after them."], "in_the_perfect_crystal": [{"defect": "Bi on a site", "searched": {"PET-MAD": {"starts": 5, "forms": 1}, "r²SCAN": {"forms": 1}}, "forms": [{"form": "A", "Bi": {"neighbours_A": {"Mo": [2.82, 2.82, 2.82, 2.82, 2.82, 2.82, 2.82, 2.82, 3.16, 3.16, 3.16, 3.17, 3.17, 3.17]}, "next_atom_beyond_those_A": 4.48, "Voronoi_volume_A3": 16.9, "from_the_nearest_Mo_site_A": 0.0, "Bader_charge_e": -0.39}, "over_the_lowest_form_eV": {"r²SCAN": 0.0}}], "lowest_form_over_the_lowest_state_of_Bi_here_eV": {"r²SCAN": 0.0, "PBEsol": 0.0, "RPBE": 0.0}}, {"defect": "Bi in place of Mo, with one Mo vacancy", "searched": {"PET-MAD": {"starts": 25, "forms": 6, "paths": 16}, "r²SCAN": {"forms": 2, "paths": 2}}, "forms": [{"form": "A", "Bi": {"neighbours_A": {"Mo": [2.76, 2.76, 2.76, 2.93, 2.93, 2.93, 2.99, 2.99, 2.99, 3.11, 3.38, 3.38, 3.38]}, "next_atom_beyond_those_A": 4.14, "Voronoi_volume_A3": 19.3, "from_the_nearest_Mo_site_A": 0.38, "Bader_charge_e": -0.33}, "emptiest_Mo_site_before_it_was_emptied": {"neighbours_A": {"Mo": [2.73, 2.73, 2.73, 2.73, 2.73, 2.73, 2.73, 2.73, 3.15, 3.15, 3.15, 3.15, 3.15, 3.15]}, "next_atom_beyond_those_A": 4.46, "Voronoi_volume_A3": 15.6}, "nearest_atom_to_that_site_now_A": 2.35, "Bi_to_that_A": 2.35, "over_the_lowest_form_eV": {"r²SCAN": 0.0}}, {"form": "B", "Bi": {"neighbours_A": {"Mo": [2.82, 2.82, 2.82, 2.82, 2.82, 2.83, 2.84, 2.84, 3.14, 3.14, 3.15, 3.15, 3.19, 3.19]}, "next_atom_beyond_those_A": 4.46, "Voronoi_volume_A3": 16.9, "from_the_nearest_Mo_site_A": 0.03, "Bader_charge_e": -0.38}, "emptiest_Mo_site_before_it_was_emptied": {"neighbours_A": {"Mo": [2.73, 2.73, 2.73, 2.73, 2.73, 2.73, 2.73, 2.73, 3.15, 3.15, 3.15, 3.15, 3.15, 3.15]}, "next_atom_beyond_those_A": 4.46, "Voronoi_volume_A3": 15.6}, "nearest_atom_to_that_site_now_A": 2.67, "Bi_to_that_A": 4.42, "over_the_lowest_form_eV": {"r²SCAN": 1.03}}], "lowest_form_over_the_lowest_state_of_Bi_here_eV": {"r²SCAN": 1.96, "PBEsol": 1.92, "RPBE": 1.72}, "main_hops": [{"hop": 1, "between_forms": ["A", "A"], "atoms_that_move_A": [["Bi", 1.96]], "Bi_at_the_top": {"neighbours_A": {"Mo": [2.75, 2.75, 2.75, 2.75, 2.75, 2.75]}, "next_atom_beyond_those_A": 3.43, "Voronoi_volume_A3": 20.7, "Bader_charge_e": -0.2}, "top_over_its_two_ends_eV": {"r²SCAN": [0.41, 0.41]}, "top_over_the_lowest_form_eV": {"r²SCAN": 0.41}}, {"hop": 2, "between_forms": ["A", "B"], "atoms_that_move_A": [["Mo", 2.67]], "Mo_at_the_top": {"neighbours_A": {"Mo": [2.6, 2.7, 2.7, 2.7, 2.7, 2.84, 3.14, 3.14], "Bi": [3.06]}, "next_atom_beyond_those_A": 3.6, "Voronoi_volume_A3": 19.2, "Bader_charge_e": 0.1}, "top_over_its_two_ends_eV": {"r²SCAN": [2.01, 0.97]}, "top_over_the_lowest_form_eV": {"r²SCAN": 2.01}}], "lowest_route_in_any_direction": {"hops_in_a_repeat": 7, "repeat_A": 2.74, "highest_hop": 2, "migration_barrier_eV": {"r²SCAN": 2.01, "PBEsol": 1.89, "RPBE": 1.82}}}, {"defect": "Bi as an interstitial, or on a site beside an interstitial Mo atom", "not_calculated": "The learned potential put this defect's forms, and any routes that it found, over 1 eV above another's."}], "at_the_boundary": [{"defect": "Bi on a site", "searched": {"PET-MAD": {"starts": 43, "forms": 27}, "r²SCAN": {"forms": 4}}, "forms": [{"form": "A", "Bi": {"height_A": 1.07, "neighbours_A": {"Mo": [2.9, 2.91, 2.92, 2.97, 2.98, 3.09, 3.13, 3.15, 3.15, 3.18, 3.18, 3.21, 3.22, 3.58, 3.59]}, "next_atom_beyond_those_A": 4.06, "Voronoi_volume_A3": 19.8, "from_the_nearest_Mo_site_A": 0.34, "Bader_charge_e": -0.36}, "over_the_lowest_form_eV": {"r²SCAN": 0.0}}, {"form": "B", "Bi": {"height_A": 1.07, "neighbours_A": {"Mo": [2.9, 2.91, 2.93, 2.96, 2.99, 3.08, 3.14, 3.15, 3.16, 3.18, 3.18, 3.2, 3.22, 3.58, 3.59]}, "next_atom_beyond_those_A": 4.06, "Voronoi_volume_A3": 19.8, "from_the_nearest_Mo_site_A": 0.37, "Bader_charge_e": -0.36}, "over_the_lowest_form_eV": {"r²SCAN": 0.04}}, {"form": "C", "Bi": {"height_A": 1.08, "neighbours_A": {"Mo": [2.89, 2.9, 2.92, 2.97, 2.97, 3.11, 3.12, 3.14, 3.15, 3.17, 3.19, 3.22, 3.23, 3.59, 3.59]}, "next_atom_beyond_those_A": 4.06, "Voronoi_volume_A3": 19.8, "from_the_nearest_Mo_site_A": 0.41, "Bader_charge_e": -0.36}, "over_the_lowest_form_eV": {"r²SCAN": 0.07}}], "lowest_form_over_the_lowest_state_of_Bi_here_eV": {"r²SCAN": 0.0, "PBEsol": 0.0, "RPBE": 0.0}}, {"defect": "Bi in place of Mo, with one Mo vacancy", "searched": {"PET-MAD": {"starts": 329, "forms": 343, "paths": 526}, "r²SCAN": {"forms": 47, "paths": 23, "further_tops_looked_at": 23}}, "forms": [{"form": "A", "Bi": {"height_A": 0.11, "neighbours_A": {"Mo": [2.68, 2.79, 2.82, 2.9, 2.94, 3.0, 3.04, 3.21, 3.27, 3.36, 3.41, 3.43]}, "next_atom_beyond_those_A": 3.91, "Voronoi_volume_A3": 20.3, "from_the_nearest_Mo_site_A": 1.09, "Bader_charge_e": -0.33}, "emptiest_Mo_site_before_it_was_emptied": {"height_A": 0.29, "neighbours_A": {"Mo": [2.51, 2.57, 2.59, 2.64, 2.72, 2.76, 2.78, 2.94, 3.03]}, "next_atom_beyond_those_A": 3.26, "Voronoi_volume_A3": 15.8}, "nearest_atom_to_that_site_now_A": 1.55, "Bi_to_that_A": 1.55, "over_the_lowest_form_eV": {"r²SCAN": 0.0}}, {"form": "B", "Bi": {"height_A": 0.11, "neighbours_A": {"Mo": [2.68, 2.79, 2.82, 2.9, 2.93, 3.0, 3.04, 3.21, 3.26, 3.34, 3.41, 3.45]}, "next_atom_beyond_those_A": 3.93, "Voronoi_volume_A3": 20.3, "from_the_nearest_Mo_site_A": 0.83, "Bader_charge_e": -0.33}, "emptiest_Mo_site_before_it_was_emptied": {"height_A": 0.29, "neighbours_A": {"Mo": [2.51, 2.57, 2.59, 2.64, 2.72, 2.76, 2.78, 2.94, 3.03]}, "next_atom_beyond_those_A": 3.26, "Voronoi_volume_A3": 15.8}, "nearest_atom_to_that_site_now_A": 1.71, "Bi_to_that_A": 1.71, "host_atoms_well_off_their_sites": 1, "over_the_lowest_form_eV": {"r²SCAN": 0.01}}, {"form": "C", "Bi": {"height_A": 0.12, "neighbours_A": {"Mo": [2.68, 2.8, 2.81, 2.9, 2.93, 3.01, 3.04, 3.21, 3.27, 3.37, 3.38, 3.42]}, "next_atom_beyond_those_A": 3.93, "Voronoi_volume_A3": 20.3, "from_the_nearest_Mo_site_A": 0.43, "Bader_charge_e": -0.33}, "emptiest_Mo_site_before_it_was_emptied": {"height_A": 0.29, "neighbours_A": {"Mo": [2.51, 2.57, 2.59, 2.64, 2.72, 2.76, 2.78, 2.94, 3.03]}, "next_atom_beyond_those_A": 3.26, "Voronoi_volume_A3": 15.8}, "nearest_atom_to_that_site_now_A": 1.36, "Bi_to_that_A": 4.66, "host_atoms_well_off_their_sites": 2, "over_the_lowest_form_eV": {"r²SCAN": 0.02}}, {"form": "D", "Bi": {"height_A": 1.18, "neighbours_A": {"Mo": [2.87, 2.9, 2.93, 2.95, 3.03, 3.06, 3.07, 3.11, 3.15, 3.28, 3.31, 3.31, 3.59]}, "next_atom_beyond_those_A": 3.79, "Voronoi_volume_A3": 21.0, "from_the_nearest_Mo_site_A": 0.39, "Bader_charge_e": -0.34}, "emptiest_Mo_site_before_it_was_emptied": {"height_A": 1.04, "neighbours_A": {"Mo": [2.57, 2.63, 2.65, 2.65, 2.69, 2.79, 2.83, 3.03, 3.06, 3.11, 3.13, 3.17, 3.32]}, "next_atom_beyond_those_A": 4.13, "Voronoi_volume_A3": 15.8}, "nearest_atom_to_that_site_now_A": 2.16, "Bi_to_that_A": 2.44, "host_atoms_well_off_their_sites": 4, "over_the_lowest_form_eV": {"r²SCAN": 0.99}}, {"form": "E", "Bi": {"height_A": 0.84, "neighbours_A": {"Mo": [2.69, 2.7, 2.79, 2.79, 2.81, 3.05, 3.12, 3.13, 3.13, 3.23, 3.24, 3.34]}, "next_atom_beyond_those_A": 3.61, "Voronoi_volume_A3": 18.9, "from_the_nearest_Mo_site_A": 0.49, "Bader_charge_e": -0.37}, "emptiest_Mo_site_before_it_was_emptied": {"height_A": 0.29, "neighbours_A": {"Mo": [2.51, 2.57, 2.59, 2.64, 2.72, 2.76, 2.78, 2.94, 3.03]}, "next_atom_beyond_those_A": 3.26, "Voronoi_volume_A3": 15.8}, "nearest_atom_to_that_site_now_A": 1.99, "Bi_to_that_A": 2.23, "host_atoms_well_off_their_sites": 1, "over_the_lowest_form_eV": {"r²SCAN": 1.15}}, {"form": "F", "Bi": {"height_A": 0.84, "neighbours_A": {"Mo": [2.69, 2.7, 2.79, 2.8, 2.81, 3.06, 3.11, 3.11, 3.13, 3.24, 3.24, 3.35]}, "next_atom_beyond_those_A": 3.67, "Voronoi_volume_A3": 18.9, "from_the_nearest_Mo_site_A": 0.55, "Bader_charge_e": -0.4}, "emptiest_Mo_site_before_it_was_emptied": {"height_A": 0.0, "neighbours_A": {"Mo": [2.51, 2.51, 2.59, 2.59, 2.83, 2.83, 2.86, 2.86]}, "next_atom_beyond_those_A": 3.3, "Voronoi_volume_A3": 16.4}, "nearest_atom_to_that_site_now_A": 1.47, "Bi_to_that_A": 2.3, "host_atoms_well_off_their_sites": 2, "over_the_lowest_form_eV": {"r²SCAN": 1.22}}, {"form": "G", "Bi": {"height_A": 0.78, "neighbours_A": {"Mo": [2.89, 2.89, 2.89, 2.9, 2.93, 2.94, 3.08, 3.23, 3.26, 3.28, 3.28, 3.36, 3.51, 3.51]}, "next_atom_beyond_those_A": 3.83, "Voronoi_volume_A3": 20.2, "from_the_nearest_Mo_site_A": 0.86, "Bader_charge_e": -0.29}, "emptiest_Mo_site_before_it_was_emptied": {"height_A": 1.01, "neighbours_A": {"Mo": [2.57, 2.58, 2.64, 2.65, 2.72, 2.75, 2.8, 3.01, 3.05, 3.17, 3.19]}, "next_atom_beyond_those_A": 3.34, "Voronoi_volume_A3": 16.0}, "nearest_atom_to_that_site_now_A": 1.78, "Bi_to_that_A": 3.19, "host_atoms_well_off_their_sites": 1, "over_the_lowest_form_eV": {"r²SCAN": 1.41}}, {"form": "H", "Bi": {"height_A": 0.53, "neighbours_A": {"Mo": [2.7, 2.8, 2.84, 2.88, 2.9, 2.96, 2.99, 3.11, 3.22, 3.36]}, "next_atom_beyond_those_A": 3.46, "Voronoi_volume_A3": 20.3, "from_the_nearest_Mo_site_A": 0.66, "Bader_charge_e": -0.38}, "emptiest_Mo_site_before_it_was_emptied": {"height_A": 1.01, "neighbours_A": {"Mo": [2.57, 2.58, 2.64, 2.65, 2.72, 2.75, 2.8, 3.01, 3.05, 3.17, 3.19]}, "next_atom_beyond_those_A": 3.34, "Voronoi_volume_A3": 16.0}, "nearest_atom_to_that_site_now_A": 1.91, "Bi_to_that_A": 1.91, "over_the_lowest_form_eV": {"r²SCAN": 1.44}}, {"form": "I", "Bi": {"height_A": 0.5, "neighbours_A": {"Mo": [2.7, 2.8, 2.84, 2.88, 2.9, 2.96, 2.99, 3.12, 3.24, 3.38]}, "next_atom_beyond_those_A": 3.46, "Voronoi_volume_A3": 20.4, "from_the_nearest_Mo_site_A": 0.69, "Bader_charge_e": -0.37}, "emptiest_Mo_site_before_it_was_emptied": {"height_A": 1.05, "neighbours_A": {"Mo": [2.58, 2.65, 2.65, 2.66, 2.69, 2.72, 2.86, 2.94, 3.05, 3.11, 3.13, 3.18, 3.3]}, "next_atom_beyond_those_A": 4.13, "Voronoi_volume_A3": 15.7}, "nearest_atom_to_that_site_now_A": 1.9, "Bi_to_that_A": 1.9, "over_the_lowest_form_eV": {"r²SCAN": 1.44}}], "lowest_form_over_the_lowest_state_of_Bi_here_eV": {"r²SCAN": 0.11, "PBEsol": 0.09, "RPBE": 0.0}, "main_hops": [{"hop": 1, "between_forms": ["E", "I"], "atoms_that_move_A": [["Mo", 2.48], ["Mo", 1.93], ["Mo", 0.89]], "Mo_at_the_top": {"height_A": 1.18, "neighbours_A": {"Mo": [2.49, 2.59, 2.69, 2.76, 2.9, 3.0, 3.03], "Bi": [2.86]}, "next_atom_beyond_those_A": 3.42, "Voronoi_volume_A3": 18.5, "Bader_charge_e": 0.06}, "top_over_its_two_ends_eV": {"r²SCAN": [1.05, 0.76]}, "top_over_the_lowest_form_eV": {"r²SCAN": 2.2}}, {"hop": 2, "between_forms": ["E", "H"], "atoms_that_move_A": [["Mo", 2.69], ["Mo", 2.16], ["Bi", 1.87]], "Bi_at_the_top": {"height_A": 0.65, "neighbours_A": {"Mo": [2.73, 2.81, 2.87, 2.88, 2.97, 3.01, 3.03, 3.04, 3.12, 3.41]}, "next_atom_beyond_those_A": 3.5, "Voronoi_volume_A3": 20.2, "Bader_charge_e": -0.33}, "top_over_its_two_ends_eV": {"r²SCAN": [1.05, 0.76]}, "top_over_the_lowest_form_eV": {"r²SCAN": 2.2}}, {"hop": 3, "between_forms": ["F", "B"], "atoms_that_move_A": [["Mo", 3.59], ["Bi", 2.19], ["Mo", 1.4], ["Mo", 1.34], ["Mo", 1.07]], "Bi_at_the_top": {"height_A": 0.3, "neighbours_A": {"Mo": [2.69, 2.71, 2.74, 2.75, 2.78, 2.81, 2.94, 2.96, 3.2]}, "next_atom_beyond_those_A": 3.44, "Voronoi_volume_A3": 18.4, "Bader_charge_e": -0.44}, "top_over_its_two_ends_eV": {"r²SCAN": [1.15, 2.36]}, "top_over_the_lowest_form_eV": {"r²SCAN": 2.37}}, {"hop": 4, "between_forms": ["one that isn't listed", "one that isn't listed"], "atoms_that_move_A": [["Mo", 2.78], ["Mo", 1.57], ["Mo", 1.41], ["Mo", 1.09], ["Mo", 1.08], ["Mo", 0.82]], "Mo_at_the_top": {"height_A": 0.49, "neighbours_A": {"Mo": [2.45, 2.51, 2.71, 2.72, 2.84, 2.92], "Bi": [2.96]}, "next_atom_beyond_those_A": 3.15, "Voronoi_volume_A3": 19.4, "Bader_charge_e": 0.05}, "top_over_the_lowest_form_eV": {"r²SCAN": 2.69}}, {"hop": 5, "between_forms": ["D", "G"], "atoms_that_move_A": [["Mo", 2.6], ["Mo", 1.42], ["Mo", 1.14], ["Mo", 1.12], ["Mo", 1.0], ["Mo", 0.95]], "Mo_at_the_top": {"height_A": 0.07, "neighbours_A": {"Mo": [2.52, 2.53, 2.77, 2.8, 2.91, 3.09], "Bi": [2.8]}, "next_atom_beyond_those_A": 3.23, "Voronoi_volume_A3": 19.4, "Bader_charge_e": 0.11}, "top_over_its_two_ends_eV": {"r²SCAN": [1.78, 1.36]}, "top_over_the_lowest_form_eV": {"r²SCAN": 2.77}}], "lowest_route_along_[001]": {"hops_in_a_repeat": 43, "repeat_A": {"[001]": 12.6, "[1-20]": 0.0}, "highest_hop": 2, "migration_barrier_eV": {"r²SCAN": 2.2, "PBEsol": 2.23, "RPBE": 2.08}}, "lowest_route_along_[1-20]": {"hops_in_a_repeat": 11, "repeat_A": {"[001]": 0.0, "[1-20]": 7.04}, "highest_hop": 5, "migration_barrier_eV": {"r²SCAN": 2.77, "PBEsol": 2.78, "RPBE": 2.64}}}, {"defect": "Bi as an interstitial, or on a site beside an interstitial Mo atom", "searched": {"PET-MAD": {"starts": 344, "forms": 198, "paths": 1519}, "r²SCAN": {"forms": 46, "paths": 22, "further_tops_looked_at": 20}}, "forms": [{"form": "A", "Bi": {"height_A": 1.05, "neighbours_A": {"Mo": [2.82, 2.86, 2.87, 2.89, 3.04, 3.07, 3.09, 3.15, 3.17, 3.22, 3.28, 3.38, 3.39]}, "next_atom_beyond_those_A": 3.61, "Voronoi_volume_A3": 19.9, "from_the_nearest_Mo_site_A": 0.41, "Bader_charge_e": -0.28}, "Mo_atom_farthest_off_a_site": {"height_A": 0.1, "neighbours_A": {"Mo": [2.31, 2.38, 2.6, 2.6, 2.78, 2.79]}, "next_atom_beyond_those_A": 2.98, "Voronoi_volume_A3": 15.7, "from_the_nearest_Mo_site_A": 1.67}, "Bi_to_that_A": 3.74, "host_atoms_well_off_their_sites": 1, "over_the_lowest_form_eV": {"r²SCAN": 0.0}}, {"form": "B", "Bi": {"height_A": 1.04, "neighbours_A": {"Mo": [2.81, 2.85, 2.87, 2.88, 3.05, 3.07, 3.1, 3.15, 3.17, 3.21, 3.26, 3.39, 3.41]}, "next_atom_beyond_those_A": 3.61, "Voronoi_volume_A3": 19.9, "from_the_nearest_Mo_site_A": 0.47, "Bader_charge_e": -0.28}, "Mo_atom_farthest_off_a_site": {"height_A": 0.09, "neighbours_A": {"Mo": [2.31, 2.38, 2.6, 2.6, 2.78, 2.8]}, "next_atom_beyond_those_A": 2.98, "Voronoi_volume_A3": 15.8, "from_the_nearest_Mo_site_A": 1.66}, "Bi_to_that_A": 3.72, "host_atoms_well_off_their_sites": 1, "over_the_lowest_form_eV": {"r²SCAN": 0.04}}, {"form": "C", "Bi": {"height_A": 1.02, "neighbours_A": {"Mo": [2.82, 2.89, 2.89, 2.9, 3.03, 3.06, 3.08, 3.14, 3.19, 3.2, 3.24, 3.42, 3.43]}, "next_atom_beyond_those_A": 3.65, "Voronoi_volume_A3": 20.0, "from_the_nearest_Mo_site_A": 0.41, "Bader_charge_e": -0.29}, "Mo_atom_farthest_off_a_site": {"height_A": 0.05, "neighbours_A": {"Mo": [2.31, 2.4, 2.59, 2.63, 2.8, 2.81]}, "next_atom_beyond_those_A": 3.03, "Voronoi_volume_A3": 15.9, "from_the_nearest_Mo_site_A": 1.61}, "Bi_to_that_A": 3.67, "host_atoms_well_off_their_sites": 1, "over_the_lowest_form_eV": {"r²SCAN": 0.05}}, {"form": "D", "Bi": {"height_A": 1.08, "neighbours_A": {"Mo": [2.88, 2.88, 2.91, 2.99, 2.99, 2.99, 3.08, 3.17, 3.19, 3.2, 3.24, 3.32, 3.36, 3.59, 3.61, 3.62]}, "next_atom_beyond_those_A": 4.11, "Voronoi_volume_A3": 20.0, "from_the_nearest_Mo_site_A": 0.43, "Bader_charge_e": -0.29}, "Mo_atom_farthest_off_a_site": {"height_A": 0.06, "neighbours_A": {"Mo": [2.32, 2.37, 2.57, 2.62, 2.69, 2.87]}, "next_atom_beyond_those_A": 2.93, "Voronoi_volume_A3": 15.1, "from_the_nearest_Mo_site_A": 1.58}, "Bi_to_that_A": 2.99, "host_atoms_well_off_their_sites": 6, "over_the_lowest_form_eV": {"r²SCAN": 0.26}}, {"form": "E", "Bi": {"height_A": 0.38, "neighbours_A": {"Mo": [2.63, 2.66, 2.72, 2.75, 2.76, 2.76, 2.8, 2.84, 2.92, 3.1]}, "next_atom_beyond_those_A": 3.54, "Voronoi_volume_A3": 16.4, "from_the_nearest_Mo_site_A": 0.54, "Bader_charge_e": -0.48}, "Mo_atom_farthest_off_a_site": {"height_A": 0.01, "neighbours_A": {"Mo": [2.28, 2.44, 2.61, 2.71, 2.93], "Bi": [2.66]}, "next_atom_beyond_those_A": 2.97, "Voronoi_volume_A3": 16.0, "from_the_nearest_Mo_site_A": 1.56}, "Bi_to_that_A": 2.66, "host_atoms_well_off_their_sites": 1, "over_the_lowest_form_eV": {"r²SCAN": 0.85}}, {"form": "F", "Bi": {"height_A": 0.2, "neighbours_A": {"Mo": [2.81, 2.81, 2.81, 2.83, 2.85, 2.87, 2.89, 2.92]}, "next_atom_beyond_those_A": 3.25, "Voronoi_volume_A3": 19.3, "from_the_nearest_Mo_site_A": 1.12, "Bader_charge_e": -0.33}, "Mo_atom_farthest_off_a_site": {"height_A": 0.04, "neighbours_A": {"Mo": [2.3, 2.45, 2.67, 2.68, 2.91], "Bi": [2.83]}, "next_atom_beyond_those_A": 3.02, "Voronoi_volume_A3": 16.4, "from_the_nearest_Mo_site_A": 1.59}, "Bi_to_that_A": 2.83, "host_atoms_well_off_their_sites": 2, "over_the_lowest_form_eV": {"r²SCAN": 0.97}}, {"form": "G", "Bi": {"height_A": 0.18, "neighbours_A": {"Mo": [2.5, 2.59, 2.63, 2.69, 2.81, 2.89, 3.13, 3.15]}, "next_atom_beyond_those_A": 3.22, "Voronoi_volume_A3": 17.5, "from_the_nearest_Mo_site_A": 1.63, "Bader_charge_e": -0.42}, "host_atoms_well_off_their_sites": 6, "over_the_lowest_form_eV": {"r²SCAN": 1.41}}], "lowest_form_over_the_lowest_state_of_Bi_here_eV": {"r²SCAN": 2.16, "PBEsol": 2.12, "RPBE": 1.99}, "main_hops": [{"hop": 1, "between_forms": ["one that isn't listed", "one that isn't listed"], "atoms_that_move_A": [["Mo", 1.93], ["Mo", 1.92], ["Mo", 1.45], ["Mo", 1.1]], "Mo_at_the_top": {"height_A": 0.03, "neighbours_A": {"Mo": [2.36, 2.38]}, "next_atom_beyond_those_A": 2.71, "Voronoi_volume_A3": 15.5, "Bader_charge_e": -0.15}, "top_over_the_lowest_form_eV": {"r²SCAN": 1.19}}, {"hop": 2, "between_forms": ["E", "F"], "atoms_that_move_A": [["Mo", 1.98], ["Bi", 1.76], ["Mo", 0.98]], "Bi_at_the_top": {"height_A": 0.08, "neighbours_A": {"Mo": [2.67, 2.75, 2.76, 2.79, 2.8, 2.89]}, "next_atom_beyond_those_A": 3.2, "Voronoi_volume_A3": 18.8, "Bader_charge_e": -0.29}, "top_over_its_two_ends_eV": {"r²SCAN": [0.43, 0.31]}, "top_over_the_lowest_form_eV": {"r²SCAN": 1.27}}, {"hop": 3, "between_forms": ["G", "D"], "atoms_that_move_A": [["Mo", 3.11], ["Bi", 1.85]], "Bi_at_the_top": {"height_A": 0.68, "neighbours_A": {"Mo": [2.6, 2.64, 2.66, 2.68, 2.74, 2.75, 3.01, 3.27]}, "next_atom_beyond_those_A": 3.34, "Voronoi_volume_A3": 18.0, "Bader_charge_e": -0.46}, "top_over_its_two_ends_eV": {"r²SCAN": [0.69, 1.84]}, "top_over_the_lowest_form_eV": {"r²SCAN": 2.1}}], "lowest_route_along_[001]": {"highest_hop": 2, "migration_barrier_eV": {"r²SCAN": 1.27, "PBEsol": 1.3, "RPBE": 1.2}}, "lowest_route_along_[1-20]": {"hops_in_a_repeat": 23, "repeat_A": {"[001]": 0.0, "[1-20]": 7.04}, "highest_hop": 3}}], "result": {"in the perfect crystal": {"carried_in_r²SCAN_by": "Bi in place of Mo, with one Mo vacancy", "activation_energy_eV": {"r²SCAN": 3.96, "PBEsol": 3.81, "RPBE": 3.53}}, "along [001]": {"carried_in_r²SCAN_by": "Bi in place of Mo, with one Mo vacancy", "activation_energy_eV": {"r²SCAN": 2.31, "PBEsol": 2.32, "RPBE": 2.09}}, "along [1-20]": {"carried_in_r²SCAN_by": "Bi in place of Mo, with one Mo vacancy", "activation_energy_eV": {"r²SCAN": 2.88, "PBEsol": 2.87, "RPBE": 2.64}}, "segregation_energy_eV_negative_if_bound": {"r²SCAN": -1.47, "PBEsol": -1.42, "RPBE": -1.43}, "easiest_top_over_the_lowest_state_in_the_perfect_crystal_eV": {"r²SCAN": 0.84, "PBEsol": 0.9, "RPBE": 0.66}, "easiest_direction_less_the_perfect_crystal_eV": {"r²SCAN": -1.65, "PBEsol": -1.49, "RPBE": -1.45}, "agreement": "The methods agree on the sign. In r²SCAN, PBEsol and RPBE the activation energy is lower along the boundary. They span 0.20 eV, or 12% of the largest.", "with_the_segregation_energy_counted": {"about": "That difference plus the segregation energy is the change in the activation energy of the flux of Bi, while it's dilute and in equilibrium with the perfect crystal. A strongly bound one soon fills its sites, and then gains less.", "easiest_direction_less_the_perfect_crystal_eV": {"r²SCAN": -3.12, "PBEsol": -2.91, "RPBE": -2.88}, "agreement": "The methods agree on the sign. In r²SCAN, PBEsol and RPBE that flux has a lower activation energy along the boundary. They span 0.24 eV, or 8% of the largest."}, "log10_rates": {"about": "The common logarithm of (kT/h) exp(−E/kT), per second, with that activation energy as E. The prefactor is assumed, and entropies and correlation are left out, so it may be off by a few powers of ten.", "at_100_C": {"easiest direction": {"r²SCAN": -18.3, "PBEsol": -18.4, "RPBE": -15.3, "spread": 3.1}, "perfect crystal": {"r²SCAN": -40.6, "PBEsol": -38.6, "RPBE": -34.8, "spread": 5.8}}, "at_400_C": {"easiest direction": {"r²SCAN": -4.1, "PBEsol": -4.2, "RPBE": -2.5, "spread": 1.7}, "perfect crystal": {"r²SCAN": -16.5, "PBEsol": -15.4, "RPBE": -13.3, "spread": 3.2}}}}, "structures": {"of": "Bi in place of Mo, with one Mo vacancy, at the boundary, relaxed in r²SCAN", "cell_A": [[12.6031, 0.0, 0.0], [0.0, 7.0453, 0.0], [0.0, 0.0, 26.1918]], "boundary_at_z_A": 13.1, "symbols": "Mo Mo Mo Mo Mo Mo Mo Mo Mo Mo Mo Mo Mo Mo Mo Mo Mo Mo Mo Mo Mo Mo Mo Mo Mo Mo Mo Mo Mo Mo Mo Mo Mo Mo Mo Mo Mo Mo Mo Mo Mo Mo Mo Mo Mo Mo Mo Mo Mo Mo Mo Mo Mo Mo Mo Mo Mo Mo Mo Mo Mo Mo Mo Mo Mo Mo Mo Mo Mo Mo Mo Mo Mo Mo Mo Mo Mo Mo Mo Mo Mo Mo Mo Mo Mo Mo Mo Mo Mo Mo Mo Mo Mo Mo Mo Mo Mo Mo Mo Mo Mo Mo Mo Mo Mo Mo Mo Mo Mo Mo Mo Mo Mo Mo Mo Mo Mo Mo Mo Mo Mo Mo Mo Mo Mo Mo Mo Mo Mo Mo Mo Mo Mo Mo Mo Mo Mo Mo Mo Mo Mo Mo Mo Mo Bi", "lowest_form_A": [[9.45, 1.68, 0.0], [4.4, 1.76, 0.13], [6.96, 1.77, 0.29], [11.81, 4.15, 1.01], [2.4, 4.18, 1.03], [8.64, 4.18, 1.04], [5.54, 4.22, 1.05], [0.78, 6.44, 1.41], [10.29, 6.4, 1.43], [3.93, 6.38, 1.48], [7.13, 6.35, 1.51], [11.78, 6.35, 24.68], [2.38, 6.38, 24.72], [8.61, 6.4, 24.76], [5.52, 6.44, 24.79], [0.76, 4.22, 25.15], [10.26, 4.18, 25.15], [3.9, 4.18, 25.16], [7.09, 4.15, 25.18], [11.94, 1.77, 25.9], [1.9, 1.76, 26.06], [11.82, 1.4, 2.28], [2.43, 1.39, 2.37], [8.67, 1.37, 2.45], [5.53, 1.36, 2.48], [0.82, 3.5, 3.03], [10.25, 3.5, 3.04], [3.98, 3.51, 3.07], [7.1, 3.5, 3.09], [11.84, 5.64, 3.67], [2.39, 5.63, 3.71], [8.69, 5.62, 3.73], [5.54, 5.62, 3.75], [0.81, 0.65, 4.41], [10.27, 0.65, 4.42], [3.95, 0.66, 4.46], [7.11, 0.65, 4.47], [11.84, 2.78, 5.1], [2.39, 2.79, 5.15], [8.69, 2.79, 5.17], [5.53, 2.79, 5.2], [0.82, 4.88, 5.82], [10.26, 4.88, 5.83], [3.96, 4.89, 5.86], [7.11, 4.89, 5.87], [11.84, 6.99, 6.52], [2.39, -0.06, 6.56], [8.69, 6.99, 6.57], [5.53, -0.06, 6.6], [0.81, 2.04, 7.24], [10.26, 2.03, 7.24], [3.96, 2.04, 7.28], [7.11, 2.04, 7.28], [11.84, 4.13, 7.88], [2.39, 4.14, 7.95], [8.69, 4.14, 7.96], [5.54, 4.15, 7.99], [0.82, 6.27, 8.65], [10.27, 6.27, 8.65], [3.96, 6.28, 8.71], [7.12, 6.28, 8.72], [11.84, 1.3, 9.36], [2.38, 1.3, 9.42], [8.7, 1.3, 9.42], [5.54, 1.3, 9.45], [0.81, 3.43, 10.0], [10.26, 3.42, 10.0], [3.96, 3.44, 10.04], [7.12, 3.43, 10.05], [11.85, 5.54, 10.54], [2.39, 5.57, 10.78], [8.72, 5.56, 10.76], [5.58, 5.57, 10.84], [0.84, 0.62, 11.62], [10.22, 0.62, 11.63], [3.96, 0.56, 11.72], [7.08, 0.57, 11.74], [11.82, 2.69, 12.02], [2.36, 2.85, 12.05], [8.69, 2.82, 12.06], [5.52, 2.86, 12.07], [2.52, 5.28, 13.3], [8.34, 5.27, 13.26], [5.43, 5.31, 13.32], [0.8, 2.95, 14.12], [10.19, 2.95, 14.12], [3.93, 2.92, 14.11], [7.05, 2.92, 14.12], [11.79, 0.83, 14.69], [2.34, 0.78, 14.58], [8.65, 0.78, 14.59], [5.5, 0.77, 14.58], [0.8, 5.75, 15.46], [10.15, 5.74, 15.45], [3.92, 5.74, 15.47], [7.05, 5.74, 15.46], [11.79, 3.62, 16.15], [2.35, 3.61, 16.15], [8.62, 3.61, 16.15], [5.48, 3.61, 16.15], [0.76, 1.48, 16.8], [10.22, 1.47, 16.8], [3.91, 1.47, 16.81], [7.07, 1.47, 16.81], [11.79, 6.42, 17.52], [2.34, 6.43, 17.52], [8.63, 6.43, 17.53], [5.49, 6.42, 17.52], [0.77, 4.3, 18.23], [10.21, 4.3, 18.23], [3.92, 4.29, 18.25], [7.06, 4.29, 18.25], [11.79, 2.18, 18.91], [2.35, 2.17, 18.93], [8.63, 2.17, 18.93], [5.49, 2.17, 18.94], [0.76, 0.06, 19.62], [10.21, 7.11, 19.63], [3.92, 0.06, 19.65], [7.06, 7.11, 19.66], [11.79, 5.0, 20.34], [2.34, 5.0, 20.34], [8.64, 5.0, 20.36], [5.49, 4.99, 20.37], [0.76, 2.88, 21.0], [10.21, 2.88, 21.02], [3.92, 2.88, 21.04], [7.06, 2.88, 21.06], [11.79, 0.74, 21.73], [2.35, 0.74, 21.75], [8.63, 0.74, 21.76], [5.49, 0.74, 21.78], [0.77, 5.69, 22.45], [10.21, 5.69, 22.47], [3.92, 5.7, 22.49], [7.07, 5.7, 22.52], [11.81, 3.56, 23.1], [2.33, 3.56, 23.12], [8.66, 3.56, 23.14], [5.49, 3.56, 23.15], [0.76, 1.41, 23.71], [10.24, 1.42, 23.74], [3.87, 1.43, 23.82], [7.08, 1.44, 23.91], [11.77, 5.34, 13.21]], "top_of_the_easiest_route_A": [[9.45, 1.68, 0.0], [4.4, 1.76, 0.13], [6.96, 1.77, 0.29], [11.81, 4.15, 1.01], [2.4, 4.18, 1.03], [8.64, 4.18, 1.04], [5.54, 4.22, 1.05], [0.78, 6.44, 1.41], [10.29, 6.4, 1.43], [3.93, 6.38, 1.48], [7.13, 6.35, 1.51], [11.78, 6.35, 24.68], [2.38, 6.38, 24.72], [8.61, 6.4, 24.76], [5.52, 6.44, 24.79], [0.76, 4.22, 25.15], [10.26, 4.18, 25.15], [3.9, 4.18, 25.16], [7.09, 4.15, 25.18], [11.94, 1.77, 25.9], [1.9, 1.76, 26.06], [11.82, 1.42, 2.28], [2.43, 1.4, 2.37], [8.66, 1.38, 2.45], [5.53, 1.38, 2.49], [0.82, 3.52, 3.03], [10.24, 3.52, 3.04], [3.98, 3.53, 3.08], [7.1, 3.52, 3.09], [11.84, 5.66, 3.66], [2.38, 5.66, 3.7], [8.68, 5.64, 3.73], [5.53, 5.64, 3.74], [0.81, 0.68, 4.4], [10.27, 0.68, 4.42], [3.95, 0.69, 4.46], [7.11, 0.68, 4.47], [11.84, 2.81, 5.11], [2.38, 2.82, 5.15], [8.68, 2.81, 5.16], [5.53, 2.82, 5.21], [0.81, 4.92, 5.81], [10.26, 4.91, 5.82], [3.96, 4.93, 5.86], [7.1, 4.92, 5.86], [11.84, 7.02, 6.5], [2.38, -0.02, 6.54], [8.68, 7.02, 6.56], [5.53, -0.02, 6.59], [0.8, 2.09, 7.23], [10.26, 2.08, 7.25], [3.96, 2.1, 7.29], [7.1, 2.09, 7.28], [11.85, 4.17, 7.9], [2.38, 4.19, 7.95], [8.68, 4.19, 7.94], [5.51, 4.19, 8.02], [0.8, 6.34, 8.59], [10.25, 6.32, 8.63], [3.97, 6.34, 8.69], [7.1, 6.33, 8.68], [11.85, 1.35, 9.35], [2.41, 1.4, 9.37], [8.68, 1.35, 9.39], [5.54, 1.37, 9.44], [0.81, 3.49, 10.02], [10.27, 3.48, 10.02], [3.88, 3.49, 10.16], [7.12, 3.5, 10.04], [11.84, 5.6, 10.58], [2.31, 5.7, 10.62], [8.72, 5.59, 10.7], [5.51, 5.58, 10.81], [10.22, 0.57, 11.63], [4.08, 0.63, 11.76], [7.1, 0.58, 11.68], [11.76, 2.6, 11.93], [1.57, 1.25, 11.92], [8.71, 2.82, 12.05], [5.62, 2.9, 12.07], [0.52, 6.21, 12.76], [10.69, 5.25, 12.95], [3.1, 5.49, 13.04], [8.18, 5.26, 13.19], [5.59, 5.28, 13.37], [10.18, 2.86, 14.13], [3.94, 2.85, 14.0], [7.08, 2.84, 14.14], [11.76, 0.67, 14.59], [2.36, 0.72, 14.64], [8.66, 0.68, 14.57], [5.47, 0.73, 14.57], [0.8, 5.72, 15.43], [10.18, 5.67, 15.44], [3.92, 5.68, 15.52], [7.07, 5.68, 15.56], [11.8, 3.56, 16.14], [2.39, 3.54, 16.2], [8.62, 3.53, 16.16], [5.49, 3.54, 16.14], [0.76, 1.44, 16.75], [10.22, 1.41, 16.8], [3.93, 1.43, 16.82], [7.07, 1.42, 16.83], [11.8, 6.38, 17.51], [2.34, 6.38, 17.53], [8.65, 6.37, 17.54], [5.49, 6.37, 17.55], [0.77, 4.25, 18.22], [10.23, 4.24, 18.22], [3.93, 4.25, 18.26], [7.08, 4.24, 18.28], [11.8, 2.13, 18.92], [2.35, 2.13, 18.94], [8.64, 2.13, 18.94], [5.5, 2.13, 18.95], [0.77, 0.03, 19.6], [10.22, 7.06, 19.63], [3.92, 0.02, 19.66], [7.07, 7.07, 19.67], [11.8, 4.96, 20.33], [2.35, 4.96, 20.35], [8.64, 4.95, 20.37], [5.5, 4.95, 20.38], [0.77, 2.85, 21.0], [10.22, 2.85, 21.01], [3.92, 2.85, 21.05], [7.07, 2.84, 21.08], [11.8, 0.71, 21.73], [2.35, 0.71, 21.75], [8.64, 0.7, 21.77], [5.5, 0.71, 21.78], [0.77, 5.67, 22.45], [10.22, 5.67, 22.47], [3.93, 5.68, 22.5], [7.07, 5.68, 22.52], [11.81, 3.54, 23.1], [2.33, 3.55, 23.12], [8.66, 3.54, 23.15], [5.49, 3.53, 23.16], [0.77, 1.4, 23.71], [10.24, 1.4, 23.73], [3.87, 1.42, 23.82], [7.08, 1.42, 23.91], [1.02, 3.39, 13.75]]}, "notes_on_the_results": {"doubts": ["For Bi in place of Mo, with one Mo vacancy, at the boundary: its highest hop along [001] moves 3 atoms at once, by 6.7 Å in all, in a cell only 7.0 Å wide, so its barrier may depend on that width.", "For Bi in place of Mo, with one Mo vacancy, at the boundary: its highest hop along [1-20] moves 6 atoms at once, by 8.2 Å in all, in a cell only 7.0 Å wide, so its barrier may depend on that width.", "For Bi as an interstitial, or on a site beside an interstitial Mo atom, at the boundary: at its highest point along [001] the two sides have sheared by 0.5 Å, which one defect couldn't do to a wide boundary, so that barrier may depend on the cell's width."]}, "run_times": ["search for forms and paths on the learned potential PET-MAD, 31 runs (127 to 147 atoms): 3 to 2,864 s each on 8 vCPUs (AMD EPYC, Intel Xeon).", "search for forms and paths on the learned potential PET-MAD, 2 runs (145 to 147 atoms): 4,098 to 6,271 s each on 16 vCPUs (AMD EPYC).", "force constants on the learned potential PET-MAD, from which DFT's optimiser starts, 31 runs (145 to 147 atoms): 39 to 421 s each on 8 vCPUs (AMD EPYC, AMD EPYC 9755, Intel Xeon).", "r²SCAN relaxations of forms, paths and saddles in the DFT code, 39 runs (145 to 147 atoms): 13 to 421 s each on one H100.", "r²SCAN single point, with a search for lower electronic states, in the DFT code, 32 runs (127 to 147 atoms): 31 to 59 s each on one H100.", "PBEsol stresses of the perfect crystal, for its lattice, in the DFT code (1 atoms): 5 s on 16 vCPUs (AMD EPYC).", "PBEsol single point, with a search for lower electronic states, in the DFT code, 14 runs (127 to 147 atoms): 21 to 38 s each on one H100.", "RPBE stresses of the perfect crystal, for its lattice, in the DFT code (1 atoms): 4 s on 16 vCPUs (AMD EPYC).", "RPBE single point, with a search for lower electronic states, in the DFT code, 14 runs (127 to 147 atoms): 16 to 31 s each on one H100.", "r²SCAN single point, with a search for lower electronic states, in the DFT code (146 atoms): 46 s on one H200.", "PBEsol single point, with a search for lower electronic states, in the DFT code (146 atoms): 21 s on one H200.", "RPBE single point, with a search for lower electronic states, in the DFT code (146 atoms): 22 s on one H200.", "r²SCAN relaxations of forms, paths and saddles in the DFT code, 5 runs (127 to 128 atoms): 481 to 853 s each on 8 vCPUs (AMD EPYC 9755).", "r²SCAN single point, with a search for lower electronic states, in the DFT code (128 atoms): 265 s on 16 vCPUs (AMD EPYC).", "PBEsol single point, with a search for lower electronic states, in the DFT code (128 atoms): 143 s on 16 vCPUs (AMD EPYC).", "RPBE single point, with a search for lower electronic states, in the DFT code (128 atoms): 108 s on 16 vCPUs (AMD EPYC)."]}